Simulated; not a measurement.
{"formula": "Mg2SnTa2O8", "space_group": "C2/c", "property": "electric field gradients and quadrupole couplings", "method": {"name": "r²SCAN", "program": "dft", "known_error": "In our tests on 74 crystals, 83 quadrupole couplings of various elements lay typically 10% from the measured ones, and within 25% four times in five, though small ones can be far off."}, "notes": ["The gradients are for atoms at rest. Vzz is the tensor's principal value of largest size. A coupling is the size of eQVzz/h, for the isotope's tabulated quadrupole moment Q (Stone, IAEA, INDC(NDS)-0833, 2021). A site's number counts its element's sites in the structure's order.", "Spin–orbit coupling is left out, which can move the gradients at and beside Sn and Ta. In our tests it moved some heavy elements' by next to nothing, and Bi's in Bi₂Se₃ by over half.", "The remaining notes are on the crystal's structure and ground state.", "In a wide-gap oxide of Ti, V, Nb, Ta, Mo or W, the gap in r²SCAN is typically 0 to 15% below the measured edge of absorption, by our tests."], "caution": "Some of these results are doubtful; see the notes after them.", "values": {"sites": {"Mg": {"Vzz_1e21_V_per_m2": 1.55, "asymmetry": 0.51, "Vzz_axis": "at 90° to its shortest bond (to O)", "isotope": "25Mg", "quadrupole_coupling_size_MHz": 7.47, "highest_NQR_line_MHz": 2.14}, "Sn": {"Vzz_1e21_V_per_m2": -3.4, "asymmetry": 0.42}, "Ta": {"Vzz_1e21_V_per_m2": 22.2, "asymmetry": 0.67, "isotope": "181Ta", "quadrupole_coupling_size_MHz": 1704, "highest_NQR_line_MHz": 348}, "O1": {"Vzz_1e21_V_per_m2": -2.27, "asymmetry": 0.23, "isotope": "17O", "quadrupole_coupling_size_MHz": 1.4, "highest_NQR_line_MHz": 0.417}, "O2": {"Vzz_1e21_V_per_m2": -1.02, "asymmetry": 0.88, "isotope": "17O", "quadrupole_coupling_size_MHz": 0.634, "highest_NQR_line_MHz": 0.171}, "O3": {"Vzz_1e21_V_per_m2": 1.87, "asymmetry": 0.82, "isotope": "17O", "quadrupole_coupling_size_MHz": 1.16, "highest_NQR_line_MHz": 0.315}, "O4": {"Vzz_1e21_V_per_m2": 1.41, "asymmetry": 0.92, "isotope": "17O", "quadrupole_coupling_size_MHz": 0.873, "highest_NQR_line_MHz": 0.234}}}, "structure": {"cell": {"a": 20.743, "b": 5.974, "c": 5.256, "beta": 91.94}, "sites": [["Mg", "8f", 0.2303, 0.1411, 0.2442], ["Sn", "4e", 0, 0.1899, 0.25], ["Ta", "8f", 0.1273, 0.3301, 0.7302], ["O", "8f", 0.0694, 0.1166, 0.6172], ["O", "8f", 0.0852, 0.4151, 0.0371], ["O", "8f", 0.1916, 0.3894, 0.4487], ["O", "8f", 0.1964, 0.1459, 0.8789]], "relaxed_in": "r²SCAN", "starting_structure": "a calculated one from the Materials Project"}, "ground_state": {"method": "r²SCAN", "program": "dft", "energy_above_hull_meV_per_atom": 100, "magnetic_order": "none"}, "notes_on_the_results": {"notes": ["Where the asymmetry is near 1, Vzz's sign and axis say little."]}, "run_times": {"this_property": ["r²SCAN single point with electric field gradients (26 atoms, 120 k-points): 10 s on 16 vCPUs (AMD EPYC)."]}}